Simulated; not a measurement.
{"film": "amorphous Ga–Zn oxide (Ga:Zn = 5:1)", "defect": "one F in place of an O", "series": "F atoms in place of O in amorphous Ga–Zn oxide (Ga:Zn = 5:1), from site to site", "method": "Plane-wave PAW DFT in our DFT code, at the one k-point (¼, ¼, ¼) and at the film's own fixed lattice. r²SCAN found the structures, with the middle of a smooth cutoff at 330 eV in the searches and then at 540 eV. HSE06, DD-PBE0 and HISS are single points at those structures, at 510 eV. DD-PBE0 has 1/ε∞ = 0.309 of exact exchange, by the film's calculated ε∞, and HISS is a double range-separated hybrid. An even number of electrons was relaxed without spin, and then tested for a lower magnetic state in r²SCAN, but not in the hybrids. \"HSE06, relaxed\" is no single point, but has each structure converged again in HSE06. At each charge DFT relaxed starting structures about the site. Where a first round of those gave a form of the wanted sort, with an even number of electrons, a learned potential proposed more. The lowest form of that sort was taken, which needn't be the lowest in the cell. Where hops were searched, it then settled, step by step, into any lower minimum that it reaches with its charge kept, either over less than 0.2 eV or, if that minimum is no hop away, by a way no higher than its lowest hop. The film wasn't annealed about it. At +1 it's the ion F⁻ at the chosen O's site, or within 2.5 Å of it. At −1, r²SCAN searched for a form that traps two further electrons on metals, of which one lies within 4.2 Å of that site or of the ion. Where there is none, or the level (+1/−1) lies over the conduction edge, it's a shallow donor as far as this search shows, and any such trap is at most metastable. Its starts had the ion at or beside its site, so that form and level are for an ion that has had no time to diffuse away. Parting into a neutral vacancy and a distant ion is often lower, and is estimated apart, where both were calculated. That adds the vacancy's formation energy to that of the added ion that is its cell's lowest in r²SCAN, with no interaction or barrier. Charge 0 wasn't searched, since all three traps of one electron that we tested gave it to the band in a larger cell. A formation energy has the Fermi level at the same method's conduction edge, counts F from ½F₂ and O from ½O₂ at rest, and has Kumagai and Oba's correction for a charge's images. A level (q/q′) is the Fermi level at which those charges' lowest forms tie. Unless they say otherwise, levels are counted from the same method's conduction edge in the perfect cell, with its atoms at rest, so a positive one is in the band. The valence edge is that cell's highest filled level, and a level under it means that the holes would rather be in the band. Two charges' forms may lie at different places, and what is calculated from both then includes the energy of that move. The edges are from a 2×2×2 mesh through Γ. Electrons that spread over more than a quarter of the atoms are the band's, and give no value. Atoms' charges and spins, lengths and harmonic wavenumbers are r²SCAN's, the last with all but the defect's own atoms held. A free energy adds the ideal gases, those atoms' modes and an O₂'s spin states, less the chosen O's three modes for each O of the film that those atoms include or replace, and no other change in the film's vibrations or edges. To see whether the glass itself had relaxed, each of r²SCAN's forms was undone and relaxed, which can miss a gain. A form one hop away wasn't, and may include one. It's the end of a hop that was recorded, and others may end lower. In, Ga and Zn count as bonded to O, F or N within 2.65, 2.35 and 2.5 Å, and to Cl within 0.35 more. Two anions are bonded within 2.1 Å, or 2.3 with Cl. A metal's count of O leaves out an added O₂. Its bond to O is broken or made if it passes that length by 0.15 Å on both sides. Coordinates are in Å from the middle of the defect's anions, or from the O that has most of a lone hole, as are a form's distances to the chosen site and to other forms. The film's change leaves out any atom that is added or taken out, with its bonds.", "film's_making": "The film is modelled by 8 cubic, periodic and stoichiometric cells of 174 atoms, with no surface and no hydrogen of their own. A learned potential cooled each from a melt, at 10 K/ps from 1,900 to 700 K, at no pressure. r²SCAN relaxed the cells to zero pressure, though a cube keeps a shear stress of about 1 GPa, and aged them: it put a vacancy (neutral, and +2) or a proton at each O, or a hydride beside each metal atom, relaxed, undid that and relaxed again, and kept any form that was over 0.04 eV lower with no O–O or metal–metal bond. A wider search can still find lower ones. A sputtered or ALD film isn't made so, and its structure may differ.", "known_errors": "At 30 sites of ten such defects in three compositions, r²SCAN's search was repeated with up to twice the starts and other random shakes. Of their 55 forms, 51 kept their energy within 0.05 eV. The other four differed by 0.3 to 0.5 eV (20 to 35% of r²SCAN's mean gap), two each way, so a search can miss a lower form. The two that fell were among the five traps beside F or Cl, so the level (+1/−1) may well be too high, there by 0.15 eV. In cells four times as large, relaxed again in r²SCAN at the lower cutoff and with no new search, 55 formation energies moved by 0.13 eV, and 39 levels by 0.12 (root mean squares; both about 9% of that gap). Those of charged added O, of two holes and of two trapped electrons moved by up to 0.5. At the same structures, 16 r²SCAN levels differed in VASP by 0.04 eV, and 47 formation energies by 0.08 (root mean squares; 3 and 6% of that gap). From each method's conduction edge, 27 two-electron levels of added O, and of N, F or Cl in an O's place, lay on average 0.60 eV higher in r²SCAN than in the RPA with G₀W₀'s edge, and 0.42 higher in HSE06 (20 and 14% of G₀W₀'s gap). DD-PBE0's and HISS's differed from the RPA's by 2 and 4% of it (root mean squares).", "lab_check": "No energy or level of this defect in an amorphous film was compared with a measurement, so those and their trends with composition are unchecked. In crystals, the enthalpies of making ZnF₂ and GaF₃ from their metals' oxides and F₂, with O₂ given off, were compared with measured ones, at 298 K and with r²SCAN's harmonic modes. HSE06's were 2.5% off (0.05 eV for each F; a root mean square), within our bar of 0.2 eV, r²SCAN's and DD-PBE0's 3%, and HISS's 6%. In crystalline In₂O₃ and ZnO, r²SCAN's search found no form that traps further electrons. That agrees with measured films of In₂O₃ and (Mg,Zn)O, in which F is a shallow donor, though most of their F gives no carrier. HSE06's gap of amorphous InGaZnO₄ is 21% under measured ones, and DD-PBE0's and HISS's are 8 to 9% over.", "cell": {"atoms": "Ga60 Zn12 O102", "side_Å": 12.77, "film's_density_g/cm³": 5.2}, "site": "cell 1, site 151 (Ga2Zn2), an O that was chosen at random, apart from its cell's others", "that_O_in_the_perfect_film": {"its_metals_(and_how_many_O_each_has)": "Ga at 1.90 Å (5 O), Ga at 1.92 Å (5 O), Zn at 2.01 Å (4 O), Zn at 2.12 Å (5 O)", "Bader_charge_e": -1.32, "electron's_potential_energy_over_the_mean_at_O_eV": -0.09, "atoms_within_3.5_Å_of_it_xyz": "O 0.00 0.00 0.00; Ga -1.84 -0.17 0.46; Ga -0.09 -0.67 -1.80; Zn 1.41 -0.28 1.41; Zn -0.01 2.05 0.54; O -1.97 -0.78 -1.44; O -1.23 1.23 2.02; O 1.60 0.12 -2.32; O -0.34 2.44 -1.39; O 1.32 1.63 1.91; O 0.55 -2.42 -1.61; O -2.14 -2.00 0.72; Ga 1.12 1.89 -2.39; O 2.34 -1.90 1.25; Ga 1.79 -2.77 -0.26; O -3.22 1.03 0.55; O 0.90 -0.59 3.32"}, "cell's_gap_eV": {"r²SCAN": 2.16, "HSE06": 3.38, "DD-PBE0": 4.69, "HISS": 4.34, "HSE06, relaxed": 3.43}, "calculated_static_permittivity_in_the_correction": 11.0, "charges": [{"charge": "+1", "starting_structures": "22", "it_is": "a fluoride ion", "its_anions": [{"atom": "F", "its_metals_(and_how_many_O_each_has)": "Ga at 1.97 Å (4 O), Zn at 2.11 Å (3 O)", "Bader_charge_e": -0.81}], "from_the_chosen_site_Å": 0.47, "film's_change": {"furthest_move": "Ga by 2.10 Å", "move_over_0.5_Å": "3 Ga, 4 O and 1 Zn", "bonds_broken": "7 Ga–O and 1 Zn–O", "bonds_made": "6 Ga–O and 1 Zn–O"}, "atoms_within_3.5_Å_xyz": "F 0.00 0.00 0.00; Ga -0.29 -0.29 -1.92; Zn 1.13 0.25 1.76; Ga -2.36 0.19 0.32; Zn -0.28 2.49 0.40; O -2.05 0.15 -1.51; O -1.63 1.49 1.44; O 0.33 -2.03 -1.68; Ga 1.54 -2.26 -0.24; O 1.26 2.08 1.36; O 1.36 0.49 -2.41; O 2.06 -1.39 1.32; O -2.27 -1.68 0.41; O -0.53 2.76 -1.54; O 0.22 -3.30 1.01", "its_own_atoms'_wavenumbers_cm⁻¹": [416, 247, 182], "formation_energy_eV": {"r²SCAN": -0.62, "HSE06": -0.39, "DD-PBE0": 0.1, "HISS": -0.13, "HSE06, relaxed": -0.36}, "of_which_the_images'_correction_in_r²SCAN_eV": 0.15, "to_add_for_a_free_energy_eV": {"against": "1 bar of F₂ and 0.2 bar of O₂"}}, {"charge": "−1", "starting_structures": "45, of which 18 shared their charge with a band, or had no bond to hold it", "it_is": "a fluoride ion, with two electrons trapped near it", "its_anions": [{"atom": "F", "its_metals_(and_how_many_O_each_has)": "Ga at 1.93 Å (4 O), Zn at 2.03 Å (4 O), Ga at 2.30 Å (3 O)", "Bader_charge_e": -0.81}], "trapped_electrons": {"of_the_highest_filled_level": "Ga with 3 O has 22% (and gains 0.71 e), Ga with 4 O has 17% (and gains 0.49 e)", "closest_of_those_metals": "Ga–Ga at 2.33 Å, against 2.90 in the perfect film"}, "from_the_chosen_site_Å": 0.62, "film's_change": {"furthest_move": "O by 1.46 Å", "move_over_0.5_Å": "2 O and 1 Ga", "bonds_broken": "3 Ga–O and 1 Zn–O", "bonds_made": "1 Ga–O"}, "atoms_within_3.5_Å_xyz": "F 0.00 0.00 0.00; Ga -1.91 0.32 0.05; Zn 1.61 0.20 1.22; Ga 0.03 0.04 -2.30; O -1.78 0.03 -1.82; O -1.20 1.70 1.53; O -2.22 -1.52 0.26; Zn 0.04 2.70 0.17; O 0.64 -1.75 -2.09; O 1.35 2.09 1.44; O 2.39 -1.43 0.78; Ga 1.90 -2.15 -0.80; O 0.98 -0.05 3.04; O 0.35 -3.23 0.62; Ga -1.31 -2.86 1.25; Ga -0.07 1.50 3.05; O -0.49 3.01 -1.64", "its_own_atoms'_wavenumbers_cm⁻¹": [445, 286, 172], "trapped_electrons'_Kohn–Sham_level_from_the_conduction_edge_eV": {"r²SCAN": -1.06, "HSE06": -1.83, "DD-PBE0": -3.0, "HISS": -2.53}, "formation_energy_eV": {"r²SCAN": 0.58, "HSE06": 0.4, "DD-PBE0": -0.1, "HISS": 0.09}, "of_which_the_images'_correction_in_r²SCAN_eV": 0.08, "to_add_for_a_free_energy_eV": {"against": "1 bar of F₂ and 0.2 bar of O₂", "100 °C": -0.07}}], "between_the_charges'_forms_in_r²SCAN_Å": {"+1 and −1": 0.4}, "levels_from_the_conduction_edge_eV": {"(+1/−1)": {"r²SCAN": 0.6, "HSE06": 0.4, "DD-PBE0": -0.1, "HISS": 0.11}}, "stablest_of_these_charges_at_the_conduction_edge,_before_any_hop": {"r²SCAN": "+1", "HSE06": "+1", "DD-PBE0": "−1", "HISS": "+1"}, "those_methods_agree_on_it": false, "formation_energy_of_this_site's_bare_vacancy,_before_any_settling_elsewhere,_by_charge_eV": {"+2": {"r²SCAN": 5.2, "HSE06": 5.59, "DD-PBE0": 6.8, "HISS": 6.73, "HSE06, relaxed": 5.62}, "0": {"r²SCAN": 4.11, "HSE06": 3.89, "DD-PBE0": 3.99, "HISS": 4.15, "HSE06, relaxed": 3.89}}, "energy_of_filling_it_from_½F₂,_with_electrons_at_the_conduction_edge_eV": {"from charge 0 to +1": {"r²SCAN": -4.73, "HSE06": -4.28, "DD-PBE0": -3.89, "HISS": -4.28, "HSE06, relaxed": -4.25}, "from charge +2 to +1": {"r²SCAN": -5.83, "HSE06": -5.98, "DD-PBE0": -6.7, "HISS": -6.86, "HSE06, relaxed": -5.98}}, "if_it_parts_into_that_vacancy_and_a_distant_ion": {"added_ions_compared_in_this_cell": 2, "formation_energy_of_the_lowest_at_−1_eV": {"r²SCAN": -3.5, "HSE06": -3.55, "DD-PBE0": -4.19, "HISS": -4.3, "HSE06, relaxed": -3.58}, "its_sum_with_the_neutral_vacancy's_eV": {"r²SCAN": 0.61, "HSE06": 0.34, "DD-PBE0": -0.2, "HISS": -0.15, "HSE06, relaxed": 0.31}, "that_sum_over_the_searched_form_at_−1_eV": {"r²SCAN": 0.02, "HSE06": -0.06, "DD-PBE0": -0.1, "HISS": -0.24}, "level_(+1/−1)_with_that_sum,_from_the_conduction_edge_eV": {"r²SCAN": 0.61, "HSE06": 0.37, "DD-PBE0": -0.15, "HISS": -0.01, "HSE06, relaxed": 0.34}}, "notes": ["At charge +1, this is the form into which it settled while its hops were searched, 0.46 eV under the first search's lowest in r²SCAN. ", "At charge +1, the film doesn't go back once the defect is undone, but in r²SCAN stays 0.06 eV over where it began.", "At charge −1, relaxing in HSE06 led to another structure, with a move of 0.6 Å, so that has no value.", "In r²SCAN, HSE06 and HISS it's a shallow donor here, unless the ion can leave its site behind, and this form at −1 is at most metastable."], "note_on_the_runs": "A run of rough relaxations has up to four, with the time of all and the steps of the longest.", "run_times": ["rough r²SCAN relaxations of a search, in our DFT code, 36 runs (174 atoms): 63 to 1,907 s each on 4 vCPUs (AMD EPYC, AMD EPYC 9755, Intel Xeon).", "relaxations with a learned potential, and not DFT (174 atoms): 6 s on one shared H100.", "r²SCAN relaxation and single point, in our DFT code, 5 runs (174 atoms): 219 to 412 s each on 8 vCPUs (AMD EPYC, AMD EPYC 9755, Intel Xeon, Intel Xeon 6975P-C).", "single points in HSE06, DD-PBE0, HISS, with the search for lower states, in our DFT code, 4 runs (174 atoms): 38 to 43 s each on one H100.", "HSE06 relaxation and single point, in our DFT code, 4 runs (174 atoms): 22 to 25 s each on one H100.", "r²SCAN force constants by finite differences, in our DFT code, 4 runs (174 atoms): 147 to 362 s each on 8 vCPUs (AMD EPYC, Intel Xeon).", "the molecule F₂ in each method, with its modes, in our DFT code (2 atoms): 155 s on 8 vCPUs (AMD EPYC).", "the molecule O₂ in each method, in our DFT code (2 atoms): 44 s on one H200.", "single points in r²SCAN, HSE06, DD-PBE0, HISS, with the search for lower states, in our DFT code (174 atoms): 123 s on one H100.", "single points in HSE06, with the search for lower states, in our DFT code (174 atoms): 44 s on one H100."]}